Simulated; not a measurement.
{"formula": "Ba3Ta2MoO9", "space_group": "P-3m1", "property": "a calculation that gave no result", "of": {"calculation": "magnetocrystalline anisotropy", "settings": {"functional": "r2SCAN", "self-consistent": false}}, "method": {"name": "magnetocrystalline anisotropy, for the crystal as relaxed in r²SCAN+U (U = 2.7 eV on Mo)", "program": "dft"}, "notes": ["The remaining notes are on the crystal's structure and ground state.", "r²SCAN+U can choose the wrong magnetic order, or give one to a crystal that really has none."], "caution": "The crystal's structure or ground state is in some doubt; see the notes after the results.", "structure": {"cell": {"a": 5.806, "c": 7.126}, "sites": [["Ba", "1a", 0, 0, 0], ["Ba", "2d", "1/3", "2/3", 0.3382], ["Ta", "2d", "1/3", "2/3", 0.8316], ["Mo", "1b", 0, 0, 0.5], ["O", "3e", 0.5, 0, 0], ["O", "6i", 0.1713, 0.8287, 0.6749]], "relaxed_in": "r²SCAN+U (U = 2.7 eV on Mo)", "starting_structure": "a calculated one from the Alexandria database"}, "ground_state": {"method": "r²SCAN+U", "program": "dft", "energy_above_hull_meV_per_atom": 54, "magnetic_order": "ferromagnetic"}, "notes_on_the_results": {"notes": ["The anisotropy is not settled, since the spins' response to spin–orbit coupling could not be solved.", "The remaining notes are on the crystal's structure and ground state.", "The lowest calculated mixture of competing phases rests on the fitted energy of Mo, with which that metal's compounds are usually off by 0.1 eV for each of its atoms, and seldom by over 0.3. Alloys and other metal-rich compounds of Mo are left out in r²SCAN+U, and one of them might lower the mixture.", "The Mo ions lie on a symmetry axis and, by a rough count from the net moment, may have their d level partly filled, and no run started from a Jahn–Teller distortion that alternates from ion to ion. So r²SCAN+U could have missed a gap that needs such a distortion, or an order of the orbitals or charges.", "The ground state's Fermi level lies about 0.8 eV above a gap of about 1.3 eV, with 1 electron between them for every 15 atoms.", "The crystal comes out as a metal with its U, which suits insulators: a U favours moments, and an order of charges or orbitals that would open a gap can be missed."]}, "run_times": {"this_calculation": ["r²SCAN single point with force-theorem magnetic anisotropy, stopped by an error (15 atoms, 243 k-points, spin-polarised): 37 s on 16 vCPUs (AMD EPYC)."]}}